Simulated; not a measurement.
{"formula": "Fe3Ni2", "space_group": "Pmna", "property": "electric field gradients and quadrupole couplings", "method": {"name": "r²SCAN", "program": "our DFT code", "known_error": "In our tests on 74 crystals, none a known magnet or with a U, 83 quadrupole couplings lay typically 10% from the measured ones, but small ones can be far off, and in four salts with nearly degenerate d orbitals Fe's Mössbauer splittings were mostly 1.6 to 3 times too large."}, "notes": ["The gradients are for atoms at rest. Vzz is the tensor's principal value of largest size. A coupling is the size of eQVzz/h, for the isotope's tabulated quadrupole moment Q (Stone, IAEA, INDC(NDS)-0833, 2021). A site's number counts its element's sites in the structure's order.", "The gradient at Ni is less sure than the known error says. In our repeats of gradients over 0.3 × 10²¹ V/m² that passed our other checks, our DFT code's and VASP's sizes differed by over a quarter at 17 of 48 sites of Ni and 12 of 44 of Ir, against 4% of all others.", "The gradients are those of the magnetic state, whose order, uneven filling of the orbitals or slight distortion can give a site a gradient or an asymmetry that the structure's symmetry forbids. Where it makes a site's atoms differ, the largest is given. An NQR line leaves out the hyperfine field of that order, which would split it.", "The remaining notes are on the crystal's structure and ground state.", "r²SCAN puts the magnetic metals Cr, Fe and Co too low in energy beside many of their compounds, so one that has been made can seem unstable, most of all where that element is among its competing phases.", "r²SCAN can give a metal moments that are too large, or that the real one lacks, and can choose the wrong order."], "caution": "Some of these results are doubtful; see the notes after them.", "structure": {"cell": {"a": 4.078, "b": 2.461, "c": 11.358}, "sites": [["Fe", "2a", 0, 0, 0], ["Fe", "4h", 0, 0.2977, 0.393], ["Ni", "4h", 0, 0.2768, 0.8055]], "relaxed_in": "r²SCAN", "starting_structure": "a calculated one from the Alexandria database"}, "values": {"sites": {"Fe1": {"Vzz_1e21_V_per_m2": 1.71, "asymmetry": 0.33}, "Fe2": {"Vzz_1e21_V_per_m2": -2.37, "asymmetry": 0.42}, "Ni": {"Vzz_1e21_V_per_m2": 1.37, "asymmetry": 0.83, "Vzz_axis": "towards a neighbouring Fe", "isotope": "61Ni", "quadrupole_coupling_size_MHz": 5.37, "highest_NQR_line_MHz": 2.98}}}, "ground_state": {"method": "r²SCAN", "program": "our DFT code", "energy_above_hull_meV_per_atom": 77, "magnetic_order": "ferromagnetic"}, "notes_on_the_results": {"notes": ["By Löwdin's projections, Ni's d orbitals hold 8.81 electrons, and dxy + dx²−y² − (dxz + dyz)/2 − dz² is +0.05, with z along the axis of Vzz. These counts move charge from anions to cations, so they compare only between sites with like neighbours, and to about 0.03 electron. A positive imbalance makes Vzz more positive, but uneven p orbitals, which aren't counted, often outweigh it.", "At Fe1 and Fe2, a coarser mesh of k-points may change the gradient by up to a quarter, or by 0.04 × 10²¹ V/m² where it is small.", "Where the asymmetry is near 1, Vzz's sign and axis say little.", "The remaining notes are on the crystal's structure and ground state.", "Another structure of this formula, one from the Materials Project in space group P4/mmm, lies 59 meV per atom below the crystal."]}, "run_times": {"this_property": ["Our DFT code, r²SCAN single point with electric field gradients, 2 runs (10 atoms, spin-polarised): 82 s (1,584 k-points) and 2.6 min (3,220 k-points) on 16 vCPUs (AMD EPYC).", "Our DFT code, r²SCAN single point (10 atoms, 756 k-points, spin-polarised): 49 s on 16 vCPUs (AMD EPYC).", "Together these used 77 vCPU-minutes."]}}